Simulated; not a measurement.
{"formula": "Y2CuAu3", "space_group": "P4mm", "property": "orbital make-up of the electronic states", "method": {"name": "r²SCAN, with Löwdin's projections of the states", "program": "our DFT code", "known_error": "In our tests on 61 crystals, our DFT code and VASP agreed within 0.05 eV on a centre and 1 point on a share nine times in ten, but another choice of orbitals often changes a share by 10 to 60% of itself, and typically moves a centre by 0.1 eV, or by 0.3 for an early metal's d and 0.7 for a metal's p."}, "notes": ["Our DFT code projects the states on free atoms' orbitals, made orthogonal by Löwdin's method, and our own script averages over energy, so counts and shares are approximate.", "A shell's centre is the mean energy of the middle 80% of its filled states, over all its element's atoms, and its marks are the means around their 10% and 90% points. Its count includes its share of the bonds, so a formally empty shell has one too.", "Energies are from the Fermi level, and states are counted down to −12 eV, or −17 for Y 4d. A shell may have gaps between its marks, so its centre is a mean and needn't be a level. Weight in a distant band can pull a mark far out, and the centre too.", "Densities of states are of both spins, and are converged to about 5%, except beside narrow peaks and in dips. Those at the Fermi level are averaged over about 0.1 eV, so beside a steep edge they take in its tail.", "The d shell of Y is wide enough to take in part of the neighbours' states, so its weight in the filled states and at the Fermi level can be too high.", "These states are calculated without spin–orbit coupling, which would split Au 5d."], "caution": "Some of these results are doubtful; see the notes after them.", "values": {"filled_shells": {"Y 4d": {"electrons_per_atom": 2.3, "centre_eV": -2.85, "lower_mark_eV": -5.9, "upper_mark_eV": -0.4}, "Cu 3d": {"electrons_per_atom": 9.8, "centre_eV": -2.84, "lower_mark_eV": -3.7, "upper_mark_eV": -2.5}, "Au 5d": {"electrons_per_atom": 9.6, "centre_eV": -4.94, "lower_mark_eV": -5.9, "upper_mark_eV": -3.7}}, "states_at_the_fermi_level_per_eV_per_atom": 0.36, "mean_states_per_eV_per_atom_in_ranges_from_the_fermi_level": {"−1.5 to 0 eV": 0.35, "−0.3 to 0 eV": 0.35, "0 to 0.3 eV": 0.35, "0 to 1.5 eV": 0.36}, "shares_at_the_fermi_level_percent": {"Y 4d": 52, "Au 5d": 5, "Cu 3d": 2, "the rest": 41}, "states_at_the_fermi_level_per_eV_per_atom_of_its_element": {"Y 4d": 0.56, "Cu 3d": 0.037, "Au 5d": 0.034}}, "structure": {"cell": {"a": 3.684, "c": 8.908}, "sites": [["Y", "1a", 0, 0, 0], ["Y", "1b", 0.5, 0.5, 0.4967], ["Cu", "1a", 0, 0, 0.3265], ["Au", "1a", 0, 0, 0.6529], ["Au", "1b", 0.5, 0.5, 0.1747], ["Au", "1b", 0.5, 0.5, 0.8341]], "relaxed_in": "r²SCAN", "starting_structure": "a calculated one from the Open Quantum Materials Database"}, "ground_state": {"method": "r²SCAN", "program": "our DFT code", "energy_above_hull_meV_per_atom": 55, "magnetic_order": "none"}, "notes_on_the_results": {"notes": ["Within 1.5 eV of the Fermi level the density of states, per eV and atom and averaged over about 0.1 eV, is highest (0.84) at the upper end of that range. Within 1.5 eV of the Fermi level it is lowest (0.21) at +0.75 eV.", "The rest of the states lies in shells that aren't named, such as most elements' outer s, or in no orbital, as between the atoms. At the Fermi level it is so large that the named shells are a poor description. Most metals' empty p shells aren't projected on, so their neighbours' counts and shares take in part of that weight."]}, "run_times": {"this_property": ["Our DFT code, r²SCAN single point with density of states (6 atoms, 400 k-points, 2,592-point k-mesh for the density of states): 77 s on 4 vCPUs (AMD EPYC)."]}}